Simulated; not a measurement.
{"formula": "C26H10N4S4", "space_group": "P-1", "property": "Bader charges", "method": {"name": "r²SCAN+rVV10, with Bader's analysis of the density", "program": "our DFT code", "known_error": "In our tests on over 100 crystals, our DFT code's and VASP's mean charges of an element differed by 0.01 e in the median, and by about 0.3 e at most, in perchlorates, where our DFT code's match a calculation with all the electrons."}, "notes": ["Sites are numbered by element in the order of the structure's list, and are given only where an element's atoms differ by 0.05 e or more.", "A Bader charge is not an oxidation state: in a salt it's usually smaller, and in an alloy it also counts how the atoms share the space.", "Our own script averages the atoms' charges, and gives any maximum of the density on a bond between two like atoms of a non-metal or metalloid to those atoms."], "caution": "The crystal's structure or ground state is in some doubt; see the notes after the results.", "structure": {"cell": {"a": 7.468, "b": 7.75, "c": 9.176, "alpha": 101.64, "beta": 99.27, "gamma": 96.9}, "sites": [["C", "2i", 0.0371, 0.0307, 0.3634], ["C", "2i", 0.0634, 0.5164, 0.3664], ["C", "2i", 0.1141, 0.4433, 0.6129], ["C", "2i", 0.1347, 0.9405, 0.5926], ["C", "2i", 0.1647, 0.8616, 0.8304], ["C", "2i", 0.1709, 0.9709, 0.4542], ["C", "2i", 0.1733, 0.3712, 0.8636], ["C", "2i", 0.1733, 0.462, 0.4754], ["C", "2i", 0.2265, 0.3866, 0.7252], ["C", "2i", 0.2456, 0.8804, 0.7064], ["C", "2i", 0.2773, 0.8008, 0.9418], ["C", "2i", 0.4009, 0.3408, 0.7093], ["C", "2i", 0.4425, 0.7748, 0.9005], ["H", "2i", 0.1097, 0.5292, 0.2625], ["H", "2i", 0.2405, 0.7746, 0.0453], ["H", "2i", 0.2988, 0.9449, 0.4194], ["H", "2i", 0.3076, 0.4322, 0.4586], ["H", "2i", 0.4429, 0.2692, 0.0374], ["N", "2i", 0.1347, 0.3583, 0.9788], ["N", "2i", 0.4561, 0.6995, 0.3006], ["S", "2i", 0.0543, 0.0814, 0.1885], ["S", "2i", 0.4624, 0.8237, 0.7285]], "relaxed_in": "r²SCAN+rVV10", "starting_structure": "a measured one from the Crystallography Open Database"}, "values": {"mean_charges_e": {"C": 0.1, "H": 0.11, "N": -1.25, "S": 0.29}, "charges_of_unlike_sites_e": {"C1": -0.21, "C2": 0.0, "C3": 0.04, "C4": 0.03, "C5": -0.19, "C6": 0.02, "C7": 0.94, "C8": -0.01, "C9": 0.2, "C10": -0.21, "C11": 0.05, "C12": 0.94, "C13": -0.25}, "mean_basin_volumes_Å3": {"C": 9.8, "H": 6.3, "N": 22.4, "S": 24.1}}, "ground_state": {"method": "r²SCAN+rVV10", "program": "our DFT code", "energy_above_hull_meV_per_atom": 326, "magnetic_order": "none"}, "notes_on_the_results": {"notes": ["The remaining notes are on the crystal's structure and ground state.", "Its volume ends 6% smaller than in the measured structure from which it began. The calculation leaves out thermal and zero-point expansion.", "In our tests on crystals of molecules, so narrow a gap in r²SCAN+rVV10 was typically 25 to 40% narrower than HSE06's, which may itself be too narrow."]}, "run_times": {"this_property": ["Our DFT code, r²SCAN+rVV10 single point with Bader charges (44 atoms, 96 k-points): 36 s on 16 vCPUs (AMD EPYC)."]}}